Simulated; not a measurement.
{"material": "amorphous SiO₂/largely crystalline HfO₂ with an oxide layer of 50% Ra and 50% Th", "family": "dipole layers between amorphous silica and largely crystalline hafnia", "design": {"dopant": "Ra", "codopant": "Th", "share": 50}, "added_cations_1e14_per_cm2": {"Ra": 3.63, "Th": 3.63}, "method": "Learned potentials made this structure. NEP89 quenched the two films, and PET-MAD relaxed them, and then, with every mass set to 25 u, melted the middle of the stack at 5000 K, held it at 3200 K for 4.5 ps, cooled it to 1400 K in 9 ps and then to 100 K, and relaxed it. r²SCAN at 500 eV (PAW, Γ point, dipole correction) then relaxed it for up to 12 steps, towards 0.12 eV/Å. Atoms tagged 0 stayed where the potentials put them, and those tagged 2 moved as one body. The undoped stacks' and crystalline oxides' values were calculated beforehand in the DFT code, with the same PAW files. A threshold shift is the vacuum step of a blank, which is the same stack with a layer of HfO₂, less this stack's.", "check_against_measurements": "This method missed its check: for six elements, differences between mean shifts were 0.32 V off, where 0.25 was allowed and predicting no change gives 0.44. That supports a large change's direction, and not its size. The other quantities are unchecked. No measured shift was compared for Ra. No measured shift was compared for Th.", "limits": "There is no silicon channel, gate metal or fixed charge, and the layer was put at the interface by hand. The potentials have no explicit long-range electrostatics. PET-MAD's energies favour large dipoles more than r²SCAN's do, so it probably exaggerates differences between layers. The slab's free faces can set its gap. The melt's height is fixed by an assumed volume for each oxide, which the added thickness mostly repeats.", "note": "This is one small glass. Its step scatters from glass to glass by 0.6 to 1.2 V, depending on the layer, so only the mean of many is a prediction. A state's shares are as the DFT code divides it among the atoms, and another division would give other shares.", "zero_of_the_shifts": "The blank only adds HfO₂ to HfO₂, which should shift nothing, yet its vacuum step lies 0.26 ± 0.05 V from that of the stack with no layer, for an unknown cause. So the zero of these shifts is unsure by about that much, and those from the blank were mostly more negative than the measured ones.", "threshold_shift_of_all_cells_V": {"mean": -0.759, "standard_error": 0.076, "cells": 128, "mean_from_the_stack_with_no_layer": -0.494}, "r2SCAN": {"vacuum_step_hafnia_less_silica_eV": -0.395, "slab_gap_eV": 3.702, "highest_filled_state_shares": {"O": 0.91, "Si": 0.0, "Hf": 0.05, "Ra": 0.03, "Th": 0.01}, "lowest_empty_state_shares": {"O": 0.62, "Si": 0.05, "Hf": 0.06, "Ra": 0.14, "Th": 0.13}, "threshold_shift_V": -1.295, "largest_force_left_eV_per_angstrom": 0.548, "dopants": {"Ra": {"effective_coordination_number": 5.17, "oxygen_bond_angstrom": 2.742, "share_of_its_oxygens_on_Si": 0.24, "share_of_its_oxygens_on_Hf": 0.71}, "Th": {"effective_coordination_number": 6.34, "oxygen_bond_angstrom": 2.333, "share_of_its_oxygens_on_Si": 0.17, "share_of_its_oxygens_on_Hf": 0.78}}, "Si_O_Si_bridges": 45, "oxygens_on_one_Si": 6, "O_O_bonds": 0}, "structure_from_the_learned_potentials": {"cell_angstrom": [10.5, 10.5, 30.0], "elements": "O O O O O O O O O Si O O Si Si O Si Si Si O O O O O O O Si O O O O O Si O O O O O O O O O O Si Si Si O Si O O O Si O O O Si Si O O Si Si Si O Si O Si Si O O Si O Si Si O Hf O O O O O O O Hf Hf O O O Hf Hf O Hf O O O Hf Hf O Hf O O O Hf O O O O O O Hf O O O O Hf O O Hf O Hf Hf O O O O Hf O Hf O O O O O Hf O Hf Hf O Hf Hf O Hf O Hf O O O O Ra Th Th O O Ra O O Ra O Th O O Ra Th O O O", "tags": "10010001001010111010110111011000110111100011001000000010111011111011000022212112122111212112221111111212121121222111112212211211122222122122212211111111111111111111", "positions_angstrom": [[2.171, 2.502, 10.207], [7.977, 2.748, 6.906], [0.426, 9.484, 7.489], [0.406, 6.517, 12.032], [2.584, 2.646, 5.779], [4.185, 0.449, 6.24], [9.515, 9.741, 5.302], [10.079, 9.896, 12.16], [2.039, 4.202, 7.805], [7.746, 1.691, 8.102], [5.499, 1.862, 11.826], [6.371, 1.012, 7.645], [2.308, 1.075, 9.503], [0.568, 9.525, 5.862], [5.355, 7.778, 12.99], [5.283, 5.061, 9.692], [1.684, 7.501, 12.291], [9.56, 9.828, 8.276], [6.219, 10.323, 10.347], [1.297, 8.131, 5.365], [9.041, 5.82, 10.184], [3.692, 0.32, 9.863], [8.597, 4.931, 5.665], [9.202, 0.327, 14.322], [7.424, 2.061, 9.699], [0.105, 5.516, 10.759], [0.085, 3.268, 6.277], [6.38, 9.177, 15.121], [5.545, 6.171, 10.861], [8.351, 9.051, 7.521], [9.152, 0.88, 8.106], [5.559, 10.349, 6.898], [7.288, 1.552, 16.853], [1.534, 8.606, 11.087], [2.138, 6.81, 7.54], [0.976, 0.327, 10.014], [9.615, 9.158, 9.748], [4.129, 2.142, 17.07], [1.382, 5.785, 9.76], [9.245, 4.48, 8.249], [2.243, 1.184, 7.931], [7.773, 6.522, 7.616], [6.678, 8.177, 13.919], [8.66, 10.277, 12.9], [9.147, 3.828, 6.74], [1.614, 5.299, 5.482], [4.622, 3.273, 11.898], [8.038, 7.598, 5.279], [1.598, 0.23, 5.529], [6.657, 4.666, 8.876], [1.607, 3.85, 6.287], [4.051, 5.562, 8.799], [10.165, 6.702, 6.645], [6.602, 9.758, 5.758], [6.745, 1.229, 10.933], [1.216, 6.734, 6.205], [0.438, 4.045, 11.4], [0.946, 1.785, 12.588], [4.87, 9.728, 9.672], [2.69, 1.112, 6.362], [4.628, 7.294, 11.614], [1.3, 2.385, 17.152], [0.31, 9.579, 10.744], [4.43, 8.454, 10.533], [1.598, 2.919, 11.678], [8.066, 5.465, 8.796], [4.753, 3.716, 10.365], [7.865, 0.922, 12.074], [8.619, 6.443, 6.243], [5.19, 9.317, 8.13], [2.451, 5.576, 8.553], [8.099, 9.102, 5.909], [5.648, 3.911, 22.904], [4.178, 7.412, 24.291], [2.882, 2.165, 24.666], [4.364, 5.672, 20.889], [5.324, 9.161, 24.716], [7.026, 5.686, 21.054], [1.144, 5.521, 17.206], [8.177, 3.913, 22.714], [3.72, 9.922, 15.918], [6.764, 5.661, 23.194], [1.513, 2.164, 23.191], [1.885, 2.11, 21.066], [4.288, 2.186, 20.407], [4.458, 4.327, 18.691], [1.515, 9.163, 23.189], [0.537, 5.756, 19.184], [0.076, 2.161, 24.718], [3.26, 0.4, 20.565], [7.076, 4.156, 18.965], [2.883, 9.166, 24.663], [2.881, 5.667, 24.665], [4.178, 0.411, 24.294], [8.375, 3.954, 20.539], [1.832, 7.54, 19.033], [3.286, 3.93, 20.632], [4.526, 7.393, 18.963], [9.436, 2.18, 20.804], [1.927, 0.194, 18.968], [5.71, 9.051, 19.503], [2.928, 7.413, 22.706], [9.742, 0.202, 18.97], [5.322, 5.661, 24.716], [0.941, 10.075, 16.29], [8.132, 5.664, 24.67], [7.052, 7.424, 19.049], [2.651, 0.661, 16.931], [0.398, 3.914, 22.904], [7.015, 9.109, 21.095], [0.399, 7.414, 22.903], [0.076, 9.163, 24.716], [9.428, 7.413, 24.296], [5.41, 4.204, 12.934], [7.004, 2.109, 20.891], [5.783, 5.744, 19.422], [1.791, 9.172, 21.066], [0.497, 9.126, 19.514], [4.176, 3.911, 24.294], [8.178, 0.413, 22.712], [9.556, 9.131, 20.932], [8.134, 2.165, 24.671], [8.179, 7.412, 22.712], [5.781, 5.224, 14.568], [1.77, 5.763, 20.981], [6.765, 2.163, 23.196], [2.461, 1.545, 15.033], [9.545, 5.687, 20.718], [9.742, 4.057, 18.847], [2.927, 0.413, 22.708], [5.65, 0.413, 22.904], [9.43, 0.412, 24.295], [0.399, 0.413, 22.9], [1.513, 5.665, 23.19], [3.14, 7.387, 20.602], [5.324, 2.162, 24.721], [6.766, 9.163, 23.194], [8.338, 0.391, 20.616], [5.652, 7.412, 22.903], [9.428, 3.912, 24.298], [8.133, 9.165, 24.669], [8.446, 7.403, 20.591], [2.925, 3.913, 22.71], [0.075, 5.663, 24.719], [9.816, 7.53, 18.921], [3.074, 3.266, 12.392], [9.011, 3.279, 16.098], [1.151, 0.139, 14.101], [2.846, 4.062, 16.966], [7.138, 6.721, 14.484], [4.308, 9.131, 20.942], [2.775, 7.665, 16.22], [7.796, 8.906, 12.966], [1.657, 8.288, 13.701], [5.419, 1.129, 14.792], [4.499, 0.067, 18.825], [5.902, 2.082, 18.605], [6.664, 3.906, 15.54], [4.104, 5.452, 15.575], [8.497, 9.565, 16.757], [0.509, 2.165, 19.241], [7.107, 0.007, 19.022], [3.15, 6.772, 12.069], [1.936, 4.056, 19.174]]}, "structure_after_r2SCAN": {"cell_angstrom": [10.5, 10.5, 30.0], "elements": "O O O O O O O O O Si O O Si Si O Si Si Si O O O O O O O Si O O O O O Si O O O O O O O O O O Si Si Si O Si O O O Si O O O Si Si O O Si Si Si O Si O Si Si O O Si O Si Si O Hf O O O O O O O Hf Hf O O O Hf Hf O Hf O O O Hf Hf O Hf O O O Hf O O O O O O Hf O O O O Hf O O Hf O Hf Hf O O O O Hf O Hf O O O O O Hf O Hf Hf O Hf Hf O Hf O Hf O O O O Ra Th Th O O Ra O O Ra O Th O O Ra Th O O O", "tags": "10010001001010111010110111011000110111100011001000000010111011111011000022212112122111212112221111111212121121222111112212211211122222122122212211111111111111111111", "positions_angstrom": [[2.186, 2.485, 10.227], [7.977, 2.748, 6.906], [0.426, 9.484, 7.489], [0.432, 6.458, 12.035], [2.584, 2.646, 5.779], [4.185, 0.449, 6.24], [9.515, 9.741, 5.302], [10.148, 9.863, 12.134], [2.039, 4.202, 7.805], [7.746, 1.691, 8.102], [5.543, 1.853, 11.839], [6.371, 1.012, 7.645], [2.315, 1.069, 9.509], [0.568, 9.525, 5.862], [5.376, 7.861, 12.894], [5.286, 5.06, 9.698], [1.701, 7.471, 12.209], [9.56, 9.828, 8.276], [6.211, 10.286, 10.356], [1.297, 8.131, 5.365], [9.047, 5.79, 10.185], [3.705, 0.328, 9.856], [8.597, 4.931, 5.665], [9.234, 0.121, 14.325], [7.435, 2.017, 9.715], [0.112, 5.463, 10.768], [0.085, 3.268, 6.277], [6.503, 9.376, 14.895], [5.568, 6.174, 10.844], [8.351, 9.051, 7.521], [9.152, 0.88, 8.106], [5.559, 10.349, 6.898], [7.455, 1.466, 17.096], [1.524, 8.499, 10.947], [2.138, 6.81, 7.54], [0.994, 0.301, 10.008], [9.603, 9.158, 9.738], [4.288, 1.729, 17.227], [1.376, 5.743, 9.754], [9.245, 4.48, 8.249], [2.243, 1.184, 7.931], [7.773, 6.522, 7.616], [6.693, 8.203, 13.854], [8.704, 10.119, 12.89], [9.147, 3.828, 6.74], [1.614, 5.299, 5.482], [4.679, 3.272, 11.916], [8.038, 7.598, 5.279], [1.598, 0.23, 5.529], [6.657, 4.666, 8.876], [1.607, 3.85, 6.287], [4.051, 5.562, 8.799], [10.165, 6.702, 6.645], [6.602, 9.758, 5.758], [6.77, 1.171, 10.963], [1.216, 6.734, 6.205], [0.449, 3.993, 11.419], [1.1, 1.766, 12.689], [4.864, 9.717, 9.673], [2.69, 1.112, 6.362], [4.637, 7.3, 11.578], [1.473, 2.025, 17.125], [0.332, 9.535, 10.713], [4.384, 8.419, 10.46], [1.651, 2.899, 11.717], [8.066, 5.465, 8.796], [4.787, 3.709, 10.375], [7.872, 0.788, 12.099], [8.619, 6.443, 6.243], [5.19, 9.317, 8.13], [2.451, 5.576, 8.553], [8.099, 9.102, 5.909], [5.828, 3.497, 23.079], [4.358, 6.997, 24.466], [3.062, 1.75, 24.841], [4.542, 5.248, 21.108], [5.505, 8.747, 24.892], [7.213, 5.27, 21.248], [1.21, 5.09, 17.386], [8.357, 3.498, 22.889], [3.966, 9.048, 16.791], [6.944, 5.247, 23.37], [1.694, 1.75, 23.366], [2.016, 1.69, 21.203], [4.465, 1.828, 20.686], [4.646, 3.92, 18.878], [1.695, 8.749, 23.364], [0.725, 5.352, 19.407], [0.256, 1.747, 24.893], [3.427, 0.026, 20.757], [7.3, 3.787, 19.131], [3.063, 8.752, 24.839], [3.061, 5.253, 24.84], [4.358, -0.003, 24.469], [8.581, 3.528, 20.728], [2.003, 7.107, 19.224], [3.439, 3.534, 20.817], [4.722, 6.977, 19.23], [9.652, 1.74, 20.9], [2.122, -0.21, 19.1], [5.867, 8.667, 19.68], [3.108, 6.999, 22.882], [9.938, -0.229, 19.117], [5.503, 5.246, 24.892], [1.129, 9.752, 16.295], [8.312, 5.25, 24.846], [7.231, 7.005, 19.229], [2.963, 0.092, 17.037], [0.578, 3.499, 23.08], [7.182, 8.707, 21.261], [0.579, 6.999, 23.079], [0.256, 8.749, 24.892], [9.609, 6.998, 24.472], [5.467, 4.175, 12.975], [7.211, 1.722, 21.077], [5.957, 5.344, 19.639], [1.957, 8.772, 21.24], [0.676, 8.702, 19.683], [4.357, 3.496, 24.47], [8.358, -0.002, 22.887], [9.736, 8.721, 21.102], [8.314, 1.75, 24.847], [8.359, 6.997, 22.888], [5.695, 5.206, 14.652], [1.959, 5.321, 21.167], [6.945, 1.749, 23.372], [3.042, 0.69, 15.02], [9.732, 5.287, 20.928], [9.946, 3.647, 19.094], [3.108, -0.001, 22.883], [5.83, -0.001, 23.08], [9.61, -0.003, 24.47], [0.579, -0.002, 23.076], [1.693, 5.25, 23.366], [3.331, 6.989, 20.778], [5.504, 1.748, 24.896], [6.946, 8.748, 23.369], [8.538, -0.021, 20.759], [5.832, 6.998, 23.078], [9.608, 3.498, 24.473], [8.314, 8.751, 24.844], [8.618, 6.994, 20.752], [3.105, 3.499, 22.885], [0.255, 5.249, 24.894], [9.996, 7.092, 19.109], [3.122, 3.322, 12.381], [8.949, 3.598, 16.633], [1.2, 0.042, 14.202], [3.018, 3.677, 17.148], [6.976, 6.768, 14.574], [4.476, 8.723, 21.135], [2.335, 7.253, 16.131], [7.918, 8.7, 12.85], [1.655, 8.289, 13.588], [5.733, 1.336, 14.858], [4.727, -0.22, 19.169], [6.052, 1.722, 18.832], [6.612, 3.919, 15.619], [3.987, 5.179, 15.621], [8.517, 9.519, 16.808], [0.705, 1.718, 19.277], [7.29, -0.368, 19.177], [3.168, 6.736, 12.018], [2.114, 3.613, 19.308]]}, "run_times": ["melt and quench of 2 cells with the learned potential PET-MAD, 64 runs (164 atoms): 2,146 to 8,077 s each on 4 vCPUs (AMD EPYC, Intel Xeon).", "r²SCAN relaxation, 128 runs (164 atoms): 296 to 2,464 s each on 16 vCPUs (AMD EPYC, Intel Xeon).", "HSE06 single point, 4 runs (164 atoms): 992 to 1,272 s each on 16 vCPUs (Intel Xeon)."]}